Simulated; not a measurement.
{"formula": "PtCu", "space_group": "R-3m", "property": "surface energy and work function", "of": {"face": "(1 0 -1 1)", "terminations": ["Pt, with Cu at 1.16 Å beneath it as cut", "Cu, with Pt at 1.16 Å beneath it as cut"]}, "method": {"name": "r²SCAN on a slab", "program": "dft", "known_error": "In our r²SCAN tests, work functions were 0.2 eV too low on average and up to 0.7 (37 faces of 16 crystals), and five elements' mean surface energies within 21% of measurement; compounds' are untested."}, "notes": ["The surface stress is rough: in our test on one face of a metal, it went from 0.8 to 1.9 N/m with the mesh and the thickness.", "The cut breaks 25.5 Pt–Cu (2.64 Å), 17.0 Cu–Cu (2.72 Å) and 17.0 Pt–Pt (2.72 Å) bonds per nm², for the two new faces together.", "The slab's two sides differ, so its energy and stress are their means, and any pair of numbers is in the order of the terminations.", "The slab is bare and stoichiometric. A learned potential (PET-OMat) chose its cut and starting positions, from which r²SCAN relaxed it, with its middle held. A reconstruction may have been missed, and no other thickness was tried.", "The values leave out spin–orbit coupling."], "caution": "The crystal's structure or ground state is in some doubt; see the notes after the results.", "structure": {"cell": {"a": 2.72, "c": 12.748}, "sites": [["Pt", "3a", 0, 0, 0], ["Cu", "3b", 0, 0, 0.5]], "relaxed_in": "r²SCAN", "starting_structure": "a calculated one from the Materials Project", "slab": {"atoms": 14, "thickness_A": 16.2, "surface_cell": {"a": 2.72, "b": 4.53, "gamma": 107.5}}}, "values": {"mean_surface_energy_J_per_m2": 2.08, "work_function_eV": [5.21, 4.88], "mean_tensile_surface_stress_averaged_over_directions_N_per_m": 1.4, "outer_atoms_move_out_from_slab_middle_A": [{"Pt": -0.08}, {"Cu": -0.29}]}, "ground_state": {"method": "r²SCAN", "program": "dft", "energy_above_hull_meV_per_atom": 0, "magnetic_order": "none"}, "notes_on_the_results": {"notes": ["Another cut of this face gives 2.09 J/m².", "The remaining notes are on the crystal's structure and ground state.", "Learned potentials relaxed some other structures of this formula and put them higher, and DFT didn't calculate them, so one may still be lower."]}, "run_times": {"this_property": ["The learned potential PET-OMat, first guess at the structure, which DFT may not use (2 atoms): 13 s on 4 vCPUs (Intel Xeon).", "The learned potential PET-OMat, screening and relaxations of candidate slabs, 3 runs (at most 112 atoms): from 23 s (1 face) to 63 s (12 faces) on 16 vCPUs (AMD EPYC), summing to 1.9 min.", "r²SCAN relaxation in a fixed cell, 3 runs (cell with vacuum): from 65 s (14 atoms, 112 k-points, 3 steps) to 4.8 min (28 atoms, 70 k-points, 5 steps) on 16 vCPUs, summing to 8.4 min.", "r²SCAN relaxation in a fixed cell (8 atoms, 196 k-points, cell with vacuum, 3 steps): 57 s on 4 vCPUs (Intel Xeon).", "r²SCAN single point, 3 runs (cell with vacuum): from 39 s to 1.7 min (both of those: 14 atoms, 240 k-points) on 16 vCPUs, summing to 3.7 min.", "r²SCAN single point, 5 runs: from 15 s (2 atoms, 6,400 k-points) to 1.9 min (4 atoms, 3,920 k-points) on 4 vCPUs, summing to 4.2 min.", "Together these used 4.1 vCPU-hours.", "These runs were for 4 cuts of its faces together."]}}